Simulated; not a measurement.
{"material": "amorphous Hf₇₄Ti₁₂Ta₈Mg₆ oxide", "family": "amorphous high-κ oxides", "design": {"base": "Hf", "second": "Mg", "second_percent": 6, "third": "Ta", "third_percent": 8, "fourth": "Ti", "fourth_percent": 12, "nitrogen": 0}, "nominal_atomic_percent": {"Hf": 24.83, "Mg": 2.01, "O": 66.44, "Ta": 2.68, "Ti": 4.03}, "method": "One cell of this glass, which learned potentials quenched from the melt and DFT then relaxed. One cell's values scatter about the glass's. Springs kept the hot anions from pairing. So fast a quench leaves more disorder than a real glass has, and the composition may really crystallise or unmix. VASP then calculated the cells in r²SCAN+rVV10 at one k-point, without spin. A cell counts as relaxed if no force is over 0.15 eV/Å. A learned potential proposes how the ions follow a strain or a field, and directions in which it slides are pinned. That can leave one cell's modulus a fifth too high. The moduli are Voigt's averages, an upper bound. Neighbours are counted within 1.32 times the cation's usual distance to its three nearest anions, and their means are over the cations. The mean bond length averages each kind of bond's median. The formation energy is from the elements' crystals and molecules, whose runs had their own cutoff and k-meshes, with no correction. The electrons' responses are plain r²SCAN's. The spectrum is of independent electrons on a finer mesh, with the empty bands raised by HSE06's shift. Tauc's line is fitted where α is 30,000 to 200,000 per cm, and no gap is given where it ends well below the cells' lowest transitions. The index is at 633 nm, from ε∞ in a finite field, with that spectrum's dispersion.", "check_against_measurements": {"summary": "Against measurements on dense films and bulk glasses of oxides and oxynitrides, this method's mean error, and its root-mean-square error in a change, were: density 1% low and 5% (45 cases); Young's modulus 18% low and 21% (29 cases); index 1% high and 3% (34 cases); dielectric constant κ 3% low and 37% (76 cases); Tauc gap 13% low and 23% (31 cases, and 1 with no value). Over amorphous materials of all sorts, they were 1% high and 2% for 50 bond lengths, and 1% high and 13% for 53 coordination numbers. No formation energy or thermal conductivity was compared.", "properties": {"density": {"bar": "met", "least_change_taken_as_resolved": "12%"}, "Young's modulus": {"bar": "missed, with an error in a change of 21% (23% among films), against a bar of 11% and 64% for predicting no change", "least_change_taken_as_resolved": "26%"}, "refractive index": {"bar": "missed, with an error in a change of 4.1% among films, against a bar of 3.5% and 19% for predicting no change", "least_change_taken_as_resolved": "7%"}, "dielectric constant κ": {"bar": "missed, with an error in a change of 37% (45% among films), against a bar of 15% and 90% for predicting no change", "least_change_taken_as_resolved": "57%"}, "Tauc gap": {"bar": "missed, with an error in a change of 23%, against a bar of 9% and 39% for predicting no change", "least_change_taken_as_resolved": "26%"}, "mean bond length": {"bar": "missed, with an error in a change of 2.7% among films, against a bar of 2% and 22% for predicting no change", "least_change_taken_as_resolved": "4%"}, "mean coordination number": {"bar": "missed, with an error in a change of 13% (15% among films), against a bar of 10% and 69% for predicting no change", "least_change_taken_as_resolved": "17%"}}}, "atoms_in_the_cell": {"Hf": 25, "Mg": 2, "O": 65, "Ta": 2, "Ti": 4}, "density_g_per_cm3": 8.655, "youngs_modulus_gpa": 151.669, "mean_coordination": 6.333, "mean_bond_length_angstrom": 2.089, "formation_energy_ev_per_atom": -3.592, "static_dielectric_constant": 20.762, "refractive_index": 2.129, "tauc_gap_ev": 4.348, "bulk_modulus_gpa": 140.894, "shear_modulus_gpa": 57.425, "electronic_dielectric_constant": 4.387, "hse06_gap_between_levels_at_gamma_ev": 4.54, "failures": [], "structure_from_the_learned_potential": {"cubic_cell_side_angstrom": 10.569, "positions_angstrom": {"Hf": [[7.932, 0.293, 7.293], [0.214, 6.554, 5.48], [0.446, 4.379, 9.373], [0.872, 10.388, 1.741], [5.878, 8.016, 9.686], [7.585, 7.304, 5.955], [2.827, 4.745, 6.545], [0.407, 0.331, 9.041], [2.236, 2.144, 4.077], [8.31, 5.54, 0.277], [9.417, 7.917, 8.736], [2.607, 2.366, 0.724], [6.379, 7.815, 2.798], [2.367, 7.405, 8.496], [6.293, 3.308, 5.406], [5.975, 2.721, 2.465], [7.604, 0.055, 3.485], [3.74, 10.139, 3.275], [5.597, 1.157, 9.199], [9.498, 8.135, 2.933], [10.555, 10.51, 5.142], [5.805, 5.321, 7.798], [0.427, 2.707, 6.706], [9.571, 2.503, 1.41], [3.948, 7.558, 5.681]], "Mg": [[8.468, 5.152, 3.33], [8.122, 10.391, 0.213]], "O": [[5.501, 5.956, 2.987], [5.945, 3.286, 8.85], [1.646, 0.109, 3.729], [1.954, 6.915, 10.409], [2.438, 2.74, 6.147], [0.958, 2.369, 8.733], [6.318, 7.304, 7.776], [1.89, 7.171, 6.445], [0.875, 1.99, 2.1], [10.018, 6.095, 9.882], [9.755, 10.395, 3.152], [3.783, 0.803, 4.989], [1.88, 0.613, 0.014], [9.708, 4.479, 1.984], [0.295, 1.997, 4.815], [2.855, 6.19, 2.066], [7.844, 7.441, 10.054], [0.816, 4.639, 5.836], [5.802, 7.569, 4.966], [7.845, 1.579, 1.962], [3.252, 8.505, 4.18], [9.966, 0.922, 7.219], [1.657, 0.17, 6.688], [7.84, 8.599, 4.202], [4.225, 3.881, 1.634], [9.708, 3.873, 7.763], [3.839, 8.275, 9.602], [1.305, 4.018, 0.606], [3.457, 3.452, 9.796], [4.628, 3.43, 4.018], [3.422, 5.722, 4.885], [8.502, 0.319, 5.308], [3.432, 1.496, 2.416], [3.75, 9.036, 7.09], [5.323, 1.945, 0.512], [6.317, 1.532, 4.117], [5.855, 0.456, 7.221], [5.67, 9.756, 3.104], [7.228, 3.812, 3.696], [3.688, 1.053, 8.531], [0.01, 8.665, 1.363], [8.209, 8.868, 7.111], [1.812, 5.294, 8.282], [5.222, 5.822, 9.846], [9.983, 0.768, 0.342], [9.59, 6.802, 7.102], [7.602, 5.036, 8.936], [9.131, 9.918, 9.097], [2.002, 4.056, 3.281], [7.832, 9.236, 1.846], [7.713, 1.479, 9.112], [0.368, 6.471, 3.243], [3.99, 6.277, 7.463], [5.201, 7.802, 1.103], [6.807, 4.164, 1.007], [10.534, 8.536, 4.799], [7.612, 2.548, 6.78], [2.724, 9.273, 1.65], [8.082, 6.663, 2.096], [6.932, 5.229, 6.141], [6.305, 9.949, 9.869], [8.879, 6.375, 4.692], [4.747, 3.927, 6.662], [0.802, 8.789, 8.691], [9.183, 3.491, 10.242]], "Ta": [[5.105, 4.051, 10.468], [3.535, 0.296, 6.834]], "Ti": [[3.228, 7.689, 0.84], [1.18, 5.217, 2.199], [8.064, 3.268, 8.483], [4.019, 5.086, 3.205]]}}, "structure_relaxed_by_dft": {"cubic_cell_side_angstrom": 10.541, "positions_angstrom": {"Hf": [[7.906, 0.305, 7.28], [0.222, 6.529, 5.466], [0.45, 4.368, 9.355], [0.857, 10.355, 1.748], [5.847, 8.003, 9.643], [7.579, 7.281, 5.937], [2.834, 4.718, 6.533], [0.404, 0.306, 9.018], [2.239, 2.153, 4.046], [8.286, 5.528, 0.29], [9.364, 7.895, 8.718], [2.614, 2.341, 0.694], [6.354, 7.791, 2.795], [2.342, 7.355, 8.484], [6.268, 3.25, 5.392], [5.937, 2.689, 2.456], [7.586, 0.05, 3.489], [3.729, 10.11, 3.266], [5.563, 1.191, 9.17], [9.47, 8.099, 2.943], [10.535, 10.478, 5.143], [5.799, 5.303, 7.759], [0.431, 2.697, 6.693], [9.547, 2.492, 1.41], [3.947, 7.556, 5.676]], "Mg": [[8.426, 5.116, 3.319], [8.082, 10.373, 0.223]], "O": [[5.489, 5.926, 2.952], [5.938, 3.293, 8.844], [1.651, 0.098, 3.72], [1.948, 6.854, 10.398], [2.451, 2.7, 6.152], [0.953, 2.367, 8.719], [6.296, 7.292, 7.735], [1.901, 7.149, 6.422], [0.887, 1.983, 2.109], [9.986, 6.085, 9.851], [9.732, 10.369, 3.154], [3.765, 0.814, 4.949], [1.852, 0.59, 0.006], [9.663, 4.481, 1.951], [0.302, 1.986, 4.806], [2.866, 6.193, 2.074], [7.798, 7.427, 10.037], [0.846, 4.608, 5.806], [5.799, 7.522, 4.94], [7.807, 1.575, 1.956], [3.275, 8.432, 4.117], [9.933, 0.914, 7.214], [1.638, 0.168, 6.676], [7.823, 8.573, 4.199], [4.201, 3.865, 1.631], [9.697, 3.889, 7.74], [3.803, 8.251, 9.567], [1.307, 3.993, 0.611], [3.447, 3.468, 9.758], [4.59, 3.404, 4.012], [3.455, 5.703, 4.892], [8.478, 0.313, 5.306], [3.437, 1.486, 2.391], [3.765, 9.062, 7.048], [5.281, 1.939, 0.507], [6.286, 1.514, 4.122], [5.809, 0.54, 7.164], [5.663, 9.732, 3.107], [7.187, 3.781, 3.683], [3.655, 1.052, 8.548], [0.023, 8.617, 1.368], [8.182, 8.851, 7.102], [1.805, 5.27, 8.25], [5.218, 5.841, 9.821], [9.945, 0.774, 0.351], [9.562, 6.782, 7.073], [7.592, 5.038, 8.906], [9.096, 9.886, 9.096], [2.001, 4.066, 3.267], [7.814, 9.21, 1.848], [7.689, 1.483, 9.082], [0.384, 6.444, 3.244], [3.98, 6.261, 7.452], [5.176, 7.804, 1.095], [6.796, 4.145, 0.996], [10.513, 8.505, 4.796], [7.622, 2.546, 6.76], [2.726, 9.276, 1.626], [8.051, 6.643, 2.097], [6.924, 5.193, 6.113], [6.281, 9.938, 9.796], [8.865, 6.354, 4.657], [4.745, 3.888, 6.663], [0.786, 8.746, 8.663], [9.162, 3.483, 10.208]], "Ta": [[5.091, 4.076, 10.455], [3.53, 0.355, 6.814]], "Ti": [[3.22, 7.688, 0.839], [1.198, 5.231, 2.168], [8.062, 3.274, 8.466], [4.001, 5.072, 3.209]]}}, "run_times": ["melt and quench on the learned potential PET-MAD-S 1.6 (with VASP's single points, to correct its pressure), 6 runs (98 to 102 atoms): 3,317 to 5,145 s each on 4 vCPUs (Intel Xeon).", "r²SCAN+rVV10 relaxation in VASP, 6 runs (98 to 102 atoms): 522 to 1,777 s each on 16 vCPUs (AMD EPYC, Intel Xeon).", "r²SCAN response to a field in VASP, 4 runs (98 to 102 atoms): 1,626 to 2,177 s each on 16 vCPUs (AMD EPYC).", "r²SCAN+rVV10 force constants in VASP, 4 runs (98 to 102 atoms): 853 to 1,367 s each on 16 vCPUs (AMD EPYC, Intel Xeon).", "r²SCAN+rVV10 elastic constants in VASP, 6 runs (98 to 102 atoms): 1,011 to 2,155 s each on 16 vCPUs (AMD EPYC, Intel Xeon).", "HSE06 levels in VASP, 4 runs (98 to 102 atoms): 178 to 497 s each on 16 vCPUs (AMD EPYC, Intel Xeon).", "r²SCAN optical spectrum in VASP, 4 runs (98 to 102 atoms): 886 to 1,095 s each on 16 vCPUs (AMD EPYC)."]}